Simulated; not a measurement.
{"step": "BH2OC(CH3)(CHC(CH3)(O))* → BHOC(CH3)(CHC(CH3)(O))* + H*", "face": "Ni(111)", "about": "Part of a network of reactions for the thermal atomic layer deposition of Ni on itself. The slab was cut from the crystal at rev-vdW-DF2's lattice (a = 3.497 Å), and is 6.1 Å thick, with its lowest 50% of atoms held. It's a magnet in rev-vdW-DF2, with up to 0.7 μB on an atom, and the learned potentials that proposed its structures take no spin. In rev-vdW-DF2's tests of this slab with Cl, CO and an adatom, a finer k-mesh than the energies' moved an energy of adsorption by up to 0.01 eV (0.8%), a wider cell (where the site was the same) by 0.007 eV (0.4%), and more held layers by 0.01 eV (0.6%), where the percentages are of those energies' mean size. r²SCAN+rVV10 makes the clean slab a stronger magnet than rev-vdW-DF2 does (0.81 μB an atom against 0.65), and can stand apart on it: counted from CH₄ and H₂, it puts a C atom 0.48 eV higher, against at most 0.13 on the pure metals without spin.", "method": "Plane-wave PAW DFT in our DFT code. rev-vdW-DF2 made the structures and vibrations, from starts that learned potentials proposed, and r²SCAN+rVV10, optB88-vdW and RPBE are single points on those structures. optB88-vdW is close kin to rev-vdW-DF2, so their agreement shows little, and RPBE has no dispersion, so it binds large fragments too weakly. A star marks what is adsorbed. Each fragment is alone in its cell on a clean face, where a film that grows is crowded and rough. Energies are electronic, with no zero-point energy unless they say so. The slab is Ni64, with its lowest 32 atoms held, in a cell of 0.85 nm² by 22.5 Å, with a dipole correction. Its k-mesh is 2×2 shifted for structures and 3×3 shifted for energies, which are extrapolated from a Gaussian smearing of 0.2 eV. Each energy had a search for lower electronic states. rev-vdW-DF2's also tested for a magnet, and the other methods have spin only where it found one. Wavenumbers are with the slab held still, so by the reduced mass the stretch of a bond to one of its atoms is too low, by up to about half where that atom is much the lighter. Reactants and products are each at their lowest found, and apart, from runs that aren't among those timed here. Free molecules and solids were relaxed in rev-vdW-DF2 too, in cells and meshes of their own, and each method has one cutoff for them and the slab. Atoms count as bonded within 1.22 times the sum of their covalent radii plus 0.1 Å, and hollows of different stacking aren't told apart.", "search": "The learned potential PET-MAD began 18 scans and 40 guesses with the bonds half made, and refined the lowest, which it also tried at 24 other places. Another learned potential climbed from 32 copies of the lowest tops. DFT tried 3 of the lowest paths, and a lower one may exist. Moves between sites and conformers are taken to be faster than the step. One calculator jumped between all these structures, which is the likely cause of any warning on its trajectory's energy.", "known_errors": ["Against 15 barriers of small molecules on Ru, Rh, Ir and NiAl, derived from measurements (three are those of functionals that match molecular beams, one of them RPBE), the mean absolute error was 0.41 eV (46% of the mean size) in rev-vdW-DF2, 0.50 (55%) in r²SCAN+rVV10, 0.35 (39%) in optB88-vdW and 0.16 (18%) in RPBE. On average rev-vdW-DF2 put the 7 from the gas 0.56 eV (77%) too low, the 5 splittings on the surface 0.29 eV (31%) too low and the 3 recombinations 0.28 eV (22%) too high. In rev-vdW-DF2, 29 differences between them of over 0.2 eV (0.87 on average) were 58% off, and 86% had the right sign. So rev-vdW-DF2 missed our pass mark (0.2 eV and 25%, with differences under 50% off and 85% right in sign). RPBE met it. Trends between faces are barely tested. No measured case had a halogen, a precursor or a large ligand, or was on Mo or a silicide.", "A random 162 steps were searched again on PET-MAD alone, about three times as hard and from another seed. In rev-vdW-DF2 its top was over 0.1 eV lower (about 14% of a typical barrier) in 24, and that much higher in 11. Only 10 of the lower ones were converged saddles that lead to the products, and those were at most 0.5 eV lower.", "As a test of the program alone, VASP made r²SCAN+rVV10 single points on the same structures for 1099 steps of smaller fragments without spin. Its barriers differed from our DFT code's by a mean 0.004 eV (0.6% of their mean size), and by at most 0.03."], "outcome": "The top is a saddle that was converged on DFT's forces, with a negative curvature along its mode. DFT relaxations from its two sides gave the structures before and after it. Those could stop at 0.05 eV/Å, so either may be a shelf and no true minimum.", "top_above_the_reactants_eV": {"rev-vdW-DF2": 0.05, "r²SCAN+rVV10": 0.17, "optB88-vdW": 0.07, "RPBE": 0.02, "range": "0.15 eV, of values near zero (0.12 eV without RPBE)"}, "top_above_the_free_molecule_eV": {"rev-vdW-DF2": -1.4, "r²SCAN+rVV10": -1.88, "optB88-vdW": -1.24, "RPBE": 0.75, "range": "2.63 eV, 200% of their mean size (0.64 eV without RPBE)", "signs": "differ, but only by RPBE's"}, "reaction_energy_eV": {"rev-vdW-DF2": -0.52, "r²SCAN+rVV10": -0.29, "optB88-vdW": -0.5, "RPBE": -0.55, "range": "0.26 eV, 56% of their mean size (0.23 eV without RPBE)", "signs": "agree"}, "rates": {"about": "By transition-state theory, at kT/h over the highest in free energy of the top and the two sides, with no tunnelling, diffusion or count of equivalent paths. Where two fragments meet, a constant is per site, and is to be multiplied by both coverages. The adsorbate's atoms vibrate harmonically on a rigid slab, with imaginary modes and those under 50 cm⁻¹ raised to that, which understates the entropy of what is loosely bound.", "°C": [200, 300, 400], "forward": {"rev-vdW-DF2_zero_point_change_to_the_top_eV": -0.09, "rev-vdW-DF2_prefactor_over_the_top_at_300_°C_per_s": "1.2e+13", "log10_rate_constant_per_s": {"rev-vdW-DF2": [13.0, 13.1, 13.1], "r²SCAN+rVV10": [12.2, 12.4, 12.6], "optB88-vdW": [13.0, 13.1, 13.1], "RPBE": [13.0, 13.1, 13.1], "range": [0.8, 0.7, 0.5], "range_without_RPBE": [0.8, 0.7, 0.5]}}, "backward": {"rev-vdW-DF2_zero_point_change_to_the_top_eV": -0.05, "rev-vdW-DF2_prefactor_over_the_top_at_300_°C_per_s": "1.7e+13", "log10_rate_constant_per_s": {"rev-vdW-DF2": [7.3, 8.4, 9.2], "r²SCAN+rVV10": [8.8, 9.7, 10.2], "optB88-vdW": [7.4, 8.5, 9.3], "RPBE": [6.9, 8.1, 8.9], "range": [1.9, 1.6, 1.3], "range_without_RPBE": [1.5, 1.3, 1.0]}}, "from_the_gas": {"about": "Of an ideal gas that is trapped at every collision, and then either leaves or takes this step, on 15 sites a nm².", "collisions_per_site_and_s_at_10_Pa": [7600.0, 6900.0, 6400.0], "log10_chance_per_collision": {"rev-vdW-DF2": [0.0, 0.0, 0.0], "r²SCAN+rVV10": [0.0, 0.0, 0.0], "optB88-vdW": [0.0, 0.0, 0.0], "RPBE": [-13.1, -11.8, -10.8], "range": [13.1, 11.8, 10.8], "range_without_RPBE": [0.0, 0.0, 0.0]}}}, "in_rev-vdW-DF2": {"apart": {"BH2OC(CH3)(CHC(CH3)(O))*": "B to 3 Ni; H to 1 Ni (×2); C to 1 Ni (×3); O to 2 Ni", "BHOC(CH3)(CHC(CH3)(O))*": "B to 3 Ni; H to 1 Ni; C to 1 Ni (×2); C to 2 Ni; O to 2 Ni", "H*": "H to 3 Ni"}, "along_the_path": {"before": {"eV_against_the_top_on_the_structures_mesh": -0.07, "parting_B1–H3_Å": 1.35, "bonded": "B to 3 Ni; H to 1 Ni (×2); C to 1 Ni (×3); O to 2 Ni"}, "top": {"eV_against_the_top_on_the_structures_mesh": 0.0, "parting_B1–H3_Å": 1.74, "bonded": "B to 3 Ni; H to 1 Ni (×2); C to 1 Ni (×2); C to 2 Ni; O to 2 Ni"}, "after": {"eV_against_the_top_on_the_structures_mesh": -0.37, "parting_B1–H3_Å": 2.7, "bonded": "B to 3 Ni; H to 1 Ni; H to 3 Ni; C to 1 Ni (×2); C to 2 Ni; O to 2 Ni"}}, "at_the_top": {"bonds_to_the_slab_Å": {"B1–Ni(s)": [1.96, 2.1, 2.11], "H2–Ni(s)": [1.72], "H3–Ni(s)": [1.5], "C5–Ni(s)": [2.0], "C10–Ni(s)": [2.12, 2.35], "C12–Ni(s)": [2.0], "O17–Ni(s)": [2.01, 2.1]}, "own_bonds_Å": {"B1–H2": 1.31, "B1–O4": 1.4, "O4–C5": 1.43, "C5–C6": 1.51, "C5–C10": 1.47, "C10–C12": 1.47, "C12–C13": 1.51, "C12–O17": 1.36}, "bader_charge_e": -0.72, "bader_charges_e": {"B1": 1.22, "O4": -1.27, "C5": 0.38, "C6": 0.04, "C10": -0.15, "C12": 0.51, "C13": 0.01, "O17": -1.03}, "work_function_eV": {"clean": 5.33, "with_it": 4.4}, "d_band_centre_of_the_bonded_atoms_when_clean_eV": -1.46, "moment_of_the_cell_μB": {"clean": 41.45, "with_it": 39.42}, "largest_move_of_a_slab_atom_Å": 0.2, "wavenumbers_cm-1": "544i 94 107 117 151 177 186 229 250 255 270 295 331 345 381 422 442 481 494 538 603 689 720 781 870 949 966 986 992 1049 1080 1140 1168 1202 1226 1310 1343 1346 1407 1411 1416 1424 1818 1828 2833 2905 2911 2969 2986 3020 3071", "structure_Å": "B1 0.00 0.00 1.47; H2 -1.04 -0.69 1.86; H3 -0.64 1.61 1.40; O4 1.04 0.01 2.42; C5 2.18 0.82 2.12; C6 2.20 2.04 3.00; H7 1.30 2.64 2.86; H8 2.25 1.72 4.06; H9 3.08 2.67 2.78; C10 3.45 0.13 1.86; H11 4.34 0.78 2.03; C12 3.76 -1.30 1.95; C13 3.00 -2.24 2.84; H14 1.93 -2.01 2.88; H15 3.14 -3.28 2.52; H16 3.41 -2.14 3.86; O17 5.02 -1.70 1.67; Ni(s) -1.40 -0.92 0.19; Ni(s) -0.22 1.28 0.00; Ni(s) 1.01 -0.95 -0.10; Ni(s) 2.25 1.22 0.17; Ni(s) 3.41 -0.92 0.02; Ni(s) 5.99 -0.91 0.10; Ni(s) 4.76 -3.05 0.09"}}, "notes": ["In RPBE the reactant lies above the free molecule at this structure, so that method's rates here mean little.", "No barrier was sought between the gas and its adsorbed state."], "run_times": ["a search for a fragment's poses with the learned potential PET-MAD (81 atoms): 1,066 s on 16 vCPUs (Intel Xeon).", "a search for a step's saddles with the learned potential PET-MAD (81 atoms): 1,309 s on 16 vCPUs (AMD EPYC).", "rev-vdW-DF2 search for a saddle and its ends in our DFT code, with the learned potential PET-MAD choosing the steps (81 atoms): 1,204 s on 16 vCPUs (AMD EPYC).", "rev-vdW-DF2 relaxation of a slab in our DFT code (64 atoms): 78 s on 16 vCPUs (AMD EPYC).", "rev-vdW-DF2 single point on a slab in our DFT code, with a search for lower electronic states, 3 runs (64 to 81 atoms): 145 to 241 s each on 16 vCPUs (AMD EPYC, Intel Xeon).", "r²SCAN+rVV10 single point on a slab in our DFT code, with a search for lower electronic states, 2 runs (64 to 81 atoms): 421 to 550 s each on 16 vCPUs (AMD EPYC, Intel Xeon).", "optB88-vdW single point on a slab in our DFT code, with a search for lower electronic states, 2 runs (64 to 81 atoms): 158 to 195 s each on 16 vCPUs (AMD EPYC).", "RPBE single point on a slab in our DFT code, with a search for lower electronic states, 2 runs (64 to 81 atoms): 316 to 375 s each on 16 vCPUs (Intel Xeon).", "searches for saddles and their ends with a learned potential, and not DFT (81 atoms): 24 s on one shared H100.", "rev-vdW-DF2 force constants of an adsorbate by finite differences in our DFT code, 3 runs (81 atoms): 868 to 1,506 s each on 16 vCPUs (AMD EPYC, Intel Xeon)."]}